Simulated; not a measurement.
{"film": "amorphous In–Ga–Zn oxide (In:Ga:Zn = 2:1:2)", "defect": "none", "method": "Plane-wave PAW DFT in VASP 6.6.1, with the potentials In_d, Ga_d_GW, Zn, O and H, at 450 eV, in a periodic amorphous cell of about 72 metal atoms, made self-consistent at the one k-point (¼, ¼, ¼). Each run begins with a rough one in PBEsol, which in a charged cell gives a BRMIX warning, as it starts from neutral atoms. Every run is a single point at a structure that r²SCAN relaxed in our DFT code, in a cell that a learned potential had quenched. r²SCAN and LAK are meta-GGAs, and HSE06 is a screened hybrid. A shift is a core electron's binding energy, as XPS sees it, less its element's mean in the perfect cell. An initial-state shift has no hole, and is that of the depth of r²SCAN's 1s level, for the metals too. A shift with the hole comes from the cost in total energy of taking an electron from one atom's O 1s, In 3d, Ga 2p or Zn 2p shell and out of the cell, while the valence electrons relax, without spin, and the atoms and the other core electrons are held. That cost less the 1s level's depth is set against its mean over eight O, or two atoms of that metal, drawn at random from the perfect cell, and the difference is added to the initial-state shift. So a cell's drawn atoms of one element have the same mean shift in every method, and the methods' agreement on the metals is partly by construction. The crystals were relaxed in r²SCAN in VASP, and then run likewise. In, Ga and Zn count as bonded to O within 2.65, 2.35 and 2.5 Å, and to H within 2.45, 2.2 and 2.25, and H to O within 1.3.", "film's_making": "The film is modelled by 7 cubic, periodic and stoichiometric cells of 161 atoms, with no surface and no hydrogen of their own. A learned potential cooled each from a melt, at 10 K/ps from 1,900 to 700 K, at no pressure. 1 more of this film's cells was dropped for beginning to crystallise. r²SCAN relaxed the cells to zero pressure, though a cube keeps a shear stress of about 1 GPa, and aged them: it put a vacancy (neutral, and +2) or a proton at each O, or a hydride beside each metal atom, relaxed, undid that and relaxed again, and kept any form that was over 0.04 eV lower with no O–O or metal–metal bond. A wider search can still find lower ones. A sputtered or ALD film isn't made so, and its structure may differ.", "known_errors": "An initial-state shift can have the wrong sign beside a defect: in our first 450 or so defects, r²SCAN's hole added 0.4 to 1.0 eV at a hydroxyl, and took 0.3 to 1.0 eV from a metal with trapped electrons, 0.2 ± 0.1 from a hydride's metal and 0.1 ± 0.2 from an O beside a vacancy. Beside a charged defect that was alone, with no free carriers, the shifts would be roughly 0.2 eV higher for each positive charge and lower for each negative one, which can be 100% of them, and that isn't added. The few drawn atoms leave the zero of the shifts with a hole unsure by about 0.04 eV, or 8% of a shift of 0.5 eV. In five defects' cells, a cutoff of 600 eV or four k-points moved r²SCAN's shifts by at most 0.01 eV, or 2% of their mean size. Between gases, such shifts were within about 5% of those of PySCF with all electrons, though each metal had only two or three gases. No larger cell was tried, and no second code has repeated a film.", "lab_check": "Against hydroxyls' measured O 1s shifts in eight crystalline hydroxides and oxyhydroxides, r²SCAN's were 14% (0.16 eV) off on average, mostly too small, which passes our bar of 25%. LAK's and HSE06's were 12% off. In amorphous InGaZnO₄, ZnGa₂O₄ and ZnAl₂O₄, seven separations of O 1s from a metal's line, less the same in that metal's own oxide, were 92% (0.23 eV) off in r²SCAN, which misses that bar, though the sources themselves scatter by 0.1 to 0.3 eV. The shifts of metal–metal bonds in GaSe and InSe had the right sign and were 33% too small, but are too few for a test. No shift at a vacancy or a hydride was checked.", "series": "XPS shifts: perfect cells of amorphous In–Ga–Zn oxide (In:Ga:Zn = 2:1:2)", "cell": {"name": "cell 4", "atoms": "In28 Ga14 Zn28 O91", "side_Å": 12.72, "film's_density_g/cm³": 6.03}, "atoms": [{"line": "In 3d of atom 22", "neighbours": "O at 2.03, 2.06, 2.08 and 2.08 Å; nearest metal Zn at 3.03 Å", "initial-state_shift_in_r²SCAN_eV": 0.15, "shift_with_the_hole_eV": {"r²SCAN": 0.15, "LAK": 0.15, "HSE06": 0.16}}, {"line": "In 3d of atom 24", "neighbours": "O at 2.07, 2.07, 2.13, 2.18 and 2.20 Å; nearest metal Zn at 3.08 Å", "initial-state_shift_in_r²SCAN_eV": 0.21, "shift_with_the_hole_eV": {"r²SCAN": 0.21, "LAK": 0.22, "HSE06": 0.21}}, {"line": "Ga 2p of atom 29", "neighbours": "O at 1.78, 1.84, 1.85 and 1.86 Å; nearest metal Zn at 2.81 Å", "initial-state_shift_in_r²SCAN_eV": -0.26, "shift_with_the_hole_eV": {"r²SCAN": -0.23, "LAK": -0.25, "HSE06": -0.23}}, {"line": "Ga 2p of atom 41", "neighbours": "O at 1.84, 1.88, 1.95, 1.97 and 2.09 Å; nearest metal Zn at 2.96 Å", "initial-state_shift_in_r²SCAN_eV": -0.08, "shift_with_the_hole_eV": {"r²SCAN": -0.11, "LAK": -0.09, "HSE06": -0.1}}, {"line": "Zn 2p of atom 55", "neighbours": "O at 1.93, 1.95, 1.95 and 2.05 Å; nearest metal Zn at 2.78 Å", "initial-state_shift_in_r²SCAN_eV": 0.11, "shift_with_the_hole_eV": {"r²SCAN": 0.09, "LAK": 0.08, "HSE06": 0.09}}, {"line": "Zn 2p of atom 65", "neighbours": "O at 1.90, 1.97, 2.03 and 2.07 Å; nearest metal In at 3.02 Å", "initial-state_shift_in_r²SCAN_eV": 0.01, "shift_with_the_hole_eV": {"r²SCAN": 0.03, "LAK": 0.04, "HSE06": 0.03}}, {"line": "O 1s of atom 92", "neighbours_(and_how_many_O_each_metal_has)": "Ga at 1.84 Å (4 O), Zn at 2.09 Å (4 O), In at 2.23 Å (6 O), In at 2.30 Å (6 O)", "initial-state_shift_in_r²SCAN_eV": 0.07, "shift_with_the_hole_eV": {"r²SCAN": 0.1, "LAK": 0.1, "HSE06": 0.11}}, {"line": "O 1s of atom 97", "neighbours_(and_how_many_O_each_metal_has)": "Ga at 2.01 Å (6 O), In at 2.17 Å (6 O), Zn at 2.22 Å (5 O), In at 2.26 Å (5 O)", "initial-state_shift_in_r²SCAN_eV": -0.16, "shift_with_the_hole_eV": {"r²SCAN": -0.29, "LAK": -0.29, "HSE06": -0.3}}, {"line": "O 1s of atom 98", "neighbours_(and_how_many_O_each_metal_has)": "Zn at 1.95 Å (4 O), In at 2.06 Å (5 O), In at 2.16 Å (5 O), In at 2.64 Å (6 O)", "initial-state_shift_in_r²SCAN_eV": 0.21, "shift_with_the_hole_eV": {"r²SCAN": 0.13, "LAK": 0.15, "HSE06": 0.14}}, {"line": "O 1s of atom 99", "neighbours_(and_how_many_O_each_metal_has)": "Zn at 1.97 Å (4 O), Zn at 2.04 Å (5 O), In at 2.11 Å (5 O), In at 2.18 Å (6 O)", "initial-state_shift_in_r²SCAN_eV": 0.15, "shift_with_the_hole_eV": {"r²SCAN": 0.15, "LAK": 0.14, "HSE06": 0.14}}, {"line": "O 1s of atom 100", "neighbours_(and_how_many_O_each_metal_has)": "Zn at 1.96 Å (4 O), In at 2.15 Å (5 O), In at 2.16 Å (6 O), In at 2.25 Å (6 O)", "initial-state_shift_in_r²SCAN_eV": 0.03, "shift_with_the_hole_eV": {"r²SCAN": -0.04, "LAK": -0.05, "HSE06": -0.02}}, {"line": "O 1s of atom 111", "neighbours_(and_how_many_O_each_metal_has)": "Zn at 1.94 Å (4 O), Zn at 2.05 Å (4 O), In at 2.15 Å (6 O), In at 2.21 Å (5 O)", "initial-state_shift_in_r²SCAN_eV": 0.06, "shift_with_the_hole_eV": {"r²SCAN": 0.02, "LAK": 0.0, "HSE06": 0.03}}, {"line": "O 1s of atom 150", "neighbours_(and_how_many_O_each_metal_has)": "Zn at 1.93 Å (5 O), Zn at 1.95 Å (4 O), Zn at 1.97 Å (4 O)", "initial-state_shift_in_r²SCAN_eV": 0.1, "shift_with_the_hole_eV": {"r²SCAN": 0.02, "LAK": 0.04, "HSE06": 0.0}}, {"line": "O 1s of atom 157", "neighbours_(and_how_many_O_each_metal_has)": "Ga at 1.78 Å (4 O), Ga at 1.91 Å (5 O), In at 2.15 Å (6 O)", "initial-state_shift_in_r²SCAN_eV": -0.49, "shift_with_the_hole_eV": {"r²SCAN": -0.11, "LAK": -0.1, "HSE06": -0.12}}], "initial-state_shifts_of_all_its_atoms_in_r²SCAN_eV": {"In": {"atoms": 28, "standard_deviation": 0.2, "least": -0.39, "most": 0.5, "mean_by_neighbours,_where_three_or_more_have_them": {"the 14 with 5 O": 0.05, "the 13 with 6 O": -0.07}}, "Ga": {"atoms": 14, "standard_deviation": 0.19, "least": -0.34, "most": 0.27, "mean_by_neighbours,_where_three_or_more_have_them": {"the 10 with 4 O": 0.02, "the 3 with 5 O": -0.05}}, "Zn": {"atoms": 28, "standard_deviation": 0.24, "least": -0.55, "most": 0.47, "mean_by_neighbours,_where_three_or_more_have_them": {"the 22 with 4 O": -0.02, "the 5 with 5 O": 0.15}}, "O": {"atoms": 91, "standard_deviation": 0.34, "least": -0.77, "most": 0.84, "mean_by_neighbours,_where_three_or_more_have_them": {"the 6 with In2Ga": -0.11, "the 13 with In2GaZn": 0.18, "the 4 with In2Zn": -0.36, "the 8 with In2Zn2": 0.02, "the 4 with In3": -0.4, "the 10 with In3Zn": -0.03, "the 6 with InGaZn": 0.0, "the 12 with InGaZn2": 0.28, "the 6 with InZn2": -0.48, "the 5 with InZn3": -0.17}}}, "mean_binding_energy_of_O_1s_less_a_metal_line's,_less_the_same_in_its_crystalline_oxide_eV": {"In 3d, against In₂O₃": {"r²SCAN": 0.03, "LAK": 0.03, "HSE06": -0.05}, "Ga 2p, against β-Ga₂O₃": {"r²SCAN": -0.43, "LAK": -0.42, "HSE06": -0.43}, "Zn 2p, against ZnO": {"r²SCAN": -0.49, "LAK": -0.48, "HSE06": -0.46}}, "mean_seconds_for_one_hole_on_16_vCPUs,_with_the_last_two_starting_from_r²SCAN's_orbitals": {"the start in PBEsol": 241, "r²SCAN": 424, "LAK": 499, "HSE06": 2615}, "run_times": ["r²SCAN ground state, with core levels and field gradients, in VASP (161 atoms): 863 s on 16 vCPUs (Intel Xeon).", "single points with a core hole in r²SCAN, then LAK, then HSE06, in VASP, 14 runs (161 atoms): 2,463 to 5,005 s each on 16 vCPUs (AMD EPYC, Intel Xeon).", "LAK ground state, with core levels and field gradients, in VASP (161 atoms): 782 s on 16 vCPUs (AMD EPYC).", "HSE06 ground state, with core levels and field gradients, in VASP (161 atoms): 3,295 s on 16 vCPUs (AMD EPYC)."]}